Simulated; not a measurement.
{"material": "amorphous SiO₂/largely crystalline HfO₂ with an oxide layer of 75% Ca and 25% Sr", "family": "dipole layers between amorphous silica and largely crystalline hafnia", "design": {"dopant": "Sr", "codopant": "Ca", "share": 75}, "added_cations_1e14_per_cm2": {"Ca": 5.44, "Sr": 1.81}, "method": "Learned potentials made this structure. NEP89 quenched the two films, and PET-MAD relaxed them, and then, with every mass set to 25 u, melted the middle of the stack at 5000 K, held it at 3200 K for 4.5 ps, cooled it to 1400 K in 9 ps and then to 100 K, and relaxed it. r²SCAN at 500 eV (PAW, Γ point, dipole correction) then relaxed it for up to 12 steps, towards 0.12 eV/Å. Atoms tagged 0 stayed where the potentials put them, and those tagged 2 moved as one body. The undoped stacks' and crystalline oxides' values were calculated beforehand in the DFT code, with the same PAW files. A threshold shift is the vacuum step of a blank, which is the same stack with a layer of HfO₂, less this stack's.", "check_against_measurements": "This method missed its check: for six elements, differences between mean shifts were 0.32 V off, where 0.25 was allowed and predicting no change gives 0.44. That supports a large change's direction, and not its size. The other quantities are unchecked. No measured shift was compared for Ca. Measured with Sr alone, in other stacks: the most negative of five caps of unknown dose (Kirsch et al., Applied Physics Letters, 2008), whose shifts were 0.25 to 0.6 V in size (Sivasubramani et al., VLSI Symposium 2007).", "limits": "There is no silicon channel, gate metal or fixed charge, and the layer was put at the interface by hand. The potentials have no explicit long-range electrostatics. PET-MAD's energies favour large dipoles more than r²SCAN's do, so it probably exaggerates differences between layers. The slab's free faces can set its gap. The melt's height is fixed by an assumed volume for each oxide, which the added thickness mostly repeats.", "note": "This is one small glass. Its step scatters from glass to glass by 0.6 to 1.2 V, depending on the layer, so only the mean of many is a prediction. A state's shares are as the DFT code divides it among the atoms, and another division would give other shares.", "zero_of_the_shifts": "The blank only adds HfO₂ to HfO₂, which should shift nothing, yet its vacuum step lies 0.26 ± 0.05 V from that of the stack with no layer, for an unknown cause. So the zero of these shifts is unsure by about that much, and those from the blank were mostly more negative than the measured ones.", "threshold_shift_of_all_cells_V": {"mean": -0.994, "standard_error": 0.088, "cells": 128, "mean_from_the_stack_with_no_layer": -0.729}, "r2SCAN": {"vacuum_step_hafnia_less_silica_eV": -0.702, "slab_gap_eV": 4.426, "highest_filled_state_shares": {"Si": 0.0, "O": 0.95, "Hf": 0.04, "Ca": 0.0, "Sr": 0.0}, "lowest_empty_state_shares": {"Si": 0.0, "O": 0.4, "Hf": 0.6, "Ca": 0.0, "Sr": 0.0}, "threshold_shift_V": -0.694, "largest_force_left_eV_per_angstrom": 0.152, "dopants": {"Ca": {"effective_coordination_number": 5.3, "oxygen_bond_angstrom": 2.401, "share_of_its_oxygens_on_Si": 0.75, "share_of_its_oxygens_on_Hf": 0.5}, "Sr": {"effective_coordination_number": 4.56, "oxygen_bond_angstrom": 2.536, "share_of_its_oxygens_on_Si": 0.9, "share_of_its_oxygens_on_Hf": 0.2}}, "Si_O_Si_bridges": 37, "oxygens_on_one_Si": 22, "O_O_bonds": 0}, "structure_from_the_learned_potentials": {"cell_angstrom": [10.5, 10.5, 29.0], "elements": "Si O O Si O O O O O O O O O O Si O O O O Si O Si O Si O O O Si O O Si O Si Si O O O O O Si O O Si Si Si Si Si O O O O O O Si Si O O O Si Si Si Si O O O O O O Si Si O O O O Hf O O Hf Hf O O Hf O O O O O Hf Hf O O Hf Hf O O Hf O O O O O Hf O O O Hf Hf Hf O O Hf O O O Hf O O O O O O O O Hf O Hf Hf Hf Hf O O O O O O O O Hf Hf Hf Hf O O O Ca O Ca O Ca Sr O O O Ca Sr Ca O Ca O O", "tags": "1001111100110100100000001010110110011001000101000001100100111100111110012212212222211111122211212111212122211212122211221122112121112212122211111111111111111111", "positions_angstrom": [[5.684, 4.723, 9.993], [6.033, 1.217, 6.521], [3.886, 8.082, 8.837], [3.8, 9.927, 11.823], [9.839, 9.574, 12.742], [1.129, 6.247, 12.052], [0.085, 0.563, 9.782], [7.216, 5.141, 10.717], [4.447, 2.524, 8.247], [1.002, 2.716, 5.484], [3.76, 8.71, 12.863], [8.084, 2.654, 11.885], [8.086, 0.843, 8.207], [1.405, 7.705, 9.914], [3.244, 1.565, 8.777], [6.092, 9.52, 8.053], [0.873, 1.866, 12.125], [9.304, 9.105, 8.256], [6.905, 5.936, 6.249], [1.547, 9.244, 6.088], [5.449, 5.414, 8.5], [9.769, 4.477, 8.717], [0.288, 3.91, 7.616], [2.596, 6.413, 6.211], [6.598, 1.624, 14.096], [10.462, 9.365, 5.809], [8.327, 10.004, 10.571], [6.982, 0.121, 7.223], [6.255, 3.118, 10.011], [1.362, 8.549, 17.702], [2.14, 1.703, 6.099], [9.542, 7.571, 11.016], [4.119, 4.597, 15.809], [4.805, 9.402, 9.024], [7.857, 9.764, 6.155], [8.924, 3.36, 9.499], [3.114, 4.296, 14.645], [8.753, 5.523, 8.026], [1.642, 5.239, 5.613], [1.302, 0.987, 10.877], [5.622, 3.816, 6.348], [9.032, 7.354, 6.192], [8.516, 5.862, 6.462], [6.579, 2.992, 14.896], [4.952, 2.414, 6.697], [8.777, 8.841, 11.775], [9.152, 8.893, 6.62], [4.192, 6.049, 6.191], [2.104, 0.169, 5.547], [2.278, 7.878, 5.506], [9.487, 4.816, 5.601], [2.539, 1.916, 10.184], [7.662, 7.192, 15.315], [5.515, 5.344, 6.864], [2.284, 7.912, 8.588], [4.995, 9.671, 10.629], [2.138, 6.531, 7.766], [2.01, 1.713, 7.735], [9.145, 10.44, 9.213], [7.414, 8.328, 16.468], [0.378, 6.682, 10.706], [7.764, 3.539, 10.62], [3.814, 0.082, 8.615], [1.738, 9.137, 7.691], [0.085, 5.338, 9.835], [6.314, 9.49, 16.256], [4.594, 5.062, 11.093], [2.231, 10.139, 11.272], [1.842, 9.11, 16.157], [0.465, 4.179, 6.026], [3.65, 2.209, 5.749], [6.74, 7.392, 17.665], [7.289, 10.07, 23.45], [2.041, 3.059, 23.467], [7.635, 8.301, 19.437], [2.041, 10.064, 23.455], [4.484, 6.556, 23.516], [2.458, 8.248, 19.427], [5.913, 3.059, 21.975], [9.728, 3.063, 23.513], [7.288, 3.066, 23.443], [0.668, 10.064, 21.983], [9.73, 6.566, 23.507], [0.05, 2.704, 15.507], [8.8, 8.702, 17.299], [6.132, 9.849, 19.589], [4.116, 8.238, 18.017], [4.956, 3.003, 18.251], [7.711, 4.904, 19.41], [2.041, 6.566, 23.465], [4.484, 3.054, 23.511], [0.67, 3.065, 21.992], [2.009, 4.722, 19.359], [0.977, 3.06, 19.995], [10.053, 4.814, 21.698], [4.754, 10.211, 17.962], [2.077, 8.312, 21.503], [0.865, 1.558, 17.936], [0.757, 4.53, 17.811], [3.459, 3.179, 19.586], [7.325, 8.313, 21.498], [7.169, 5.36, 16.096], [10.052, 8.315, 21.692], [1.004, 6.629, 19.797], [2.08, 4.816, 21.51], [8.583, 8.314, 23.08], [3.333, 1.306, 23.088], [7.633, 1.341, 19.283], [3.286, 9.962, 16.124], [7.327, 4.822, 21.494], [2.225, 1.438, 19.423], [4.484, 10.056, 23.514], [8.743, 6.634, 19.543], [9.73, 10.064, 23.506], [8.58, 1.314, 23.077], [7.324, 1.315, 21.492], [3.608, 1.493, 17.731], [6.244, 4.737, 17.939], [10.052, 1.317, 21.693], [4.797, 1.307, 21.692], [3.402, 10.149, 19.483], [8.728, 10.041, 19.532], [4.802, 4.81, 21.701], [3.333, 8.306, 23.089], [6.2, 3.039, 19.871], [4.898, 6.417, 18.183], [8.58, 4.814, 23.08], [10.231, 10.294, 18.015], [5.914, 10.06, 21.981], [3.631, 4.614, 17.421], [6.114, 1.337, 17.938], [3.407, 6.343, 19.484], [2.077, 1.319, 21.504], [4.8, 8.308, 21.698], [8.676, 3.159, 19.218], [7.29, 6.565, 23.459], [7.789, 3.279, 15.966], [0.671, 6.565, 21.989], [5.919, 6.56, 21.986], [3.336, 4.807, 23.094], [9.767, 3.16, 17.224], [6.121, 6.557, 19.873], [0.667, 10.262, 16.03], [6.653, 4.518, 14.2], [1.997, 1.72, 15.978], [4.399, 0.712, 12.587], [6.441, 1.074, 11.733], [8.88, 1.225, 17.615], [4.964, 9.965, 14.482], [9.533, 1.454, 13.658], [5.076, 5.946, 15.941], [1.725, 7.916, 15.145], [0.895, 10.109, 19.774], [1.41, 8.308, 13.034], [2.475, 4.207, 12.273], [6.438, 6.362, 12.621], [5.183, 3.245, 15.899], [10.328, 6.649, 17.8], [8.735, 5.124, 17.343], [7.376, 8.365, 12.395]]}, "structure_after_r2SCAN": {"cell_angstrom": [10.5, 10.5, 29.0], "elements": "Si O O Si O O O O O O O O O O Si O O O O Si O Si O Si O O O Si O O Si O Si Si O O O O O Si O O Si Si Si Si Si O O O O O O Si Si O O O Si Si Si Si O O O O O O Si Si O O O O Hf O O Hf Hf O O Hf O O O O O Hf Hf O O Hf Hf O O Hf O O O O O Hf O O O Hf Hf Hf O O Hf O O O Hf O O O O O O O O Hf O Hf Hf Hf Hf O O O O O O O O Hf Hf Hf Hf O O O Ca O Ca O Ca Sr O O O Ca Sr Ca O Ca O O", "tags": "1001111100110100100000001010110110011001000101000001100100111100111110012212212222211111122211212111212122211212122211221122112121112212122211111111111111111111", "positions_angstrom": [[5.726, 4.694, 9.964], [6.033, 1.217, 6.521], [3.886, 8.082, 8.837], [3.742, 9.916, 11.795], [9.772, 9.344, 12.732], [1.019, 6.255, 12.045], [0.072, 0.55, 9.735], [7.273, 5.075, 10.642], [4.447, 2.524, 8.247], [1.002, 2.716, 5.484], [3.756, 8.607, 12.686], [8.136, 2.478, 11.71], [8.086, 0.843, 8.207], [1.359, 7.696, 9.89], [3.244, 1.565, 8.777], [6.092, 9.52, 8.053], [0.851, 1.868, 12.027], [9.304, 9.105, 8.256], [6.905, 5.936, 6.249], [1.547, 9.244, 6.088], [5.449, 5.414, 8.5], [9.769, 4.477, 8.717], [0.288, 3.91, 7.616], [2.596, 6.413, 6.211], [6.848, 1.155, 13.617], [10.462, 9.365, 5.809], [8.306, 9.956, 10.55], [6.982, 0.121, 7.223], [6.262, 3.081, 9.943], [2.216, 8.226, 17.122], [2.14, 1.703, 6.099], [9.409, 7.489, 10.885], [4.78, 4.309, 15.272], [4.805, 9.402, 9.024], [7.857, 9.764, 6.155], [8.929, 3.313, 9.404], [3.666, 4.051, 14.213], [8.753, 5.523, 8.026], [1.642, 5.239, 5.613], [1.29, 0.982, 10.807], [5.622, 3.816, 6.348], [9.032, 7.354, 6.192], [8.516, 5.862, 6.462], [6.983, 2.628, 14.217], [4.952, 2.414, 6.697], [8.692, 8.732, 11.714], [9.152, 8.893, 6.62], [4.192, 6.049, 6.191], [2.104, 0.169, 5.547], [2.278, 7.878, 5.506], [9.487, 4.816, 5.601], [2.547, 1.927, 10.17], [8.463, 6.701, 14.574], [5.515, 5.344, 6.864], [2.284, 7.912, 8.588], [4.996, 9.715, 10.611], [2.138, 6.531, 7.766], [2.01, 1.713, 7.735], [9.133, 10.428, 9.208], [8.275, 7.865, 15.722], [0.315, 6.678, 10.678], [7.795, 3.47, 10.545], [3.814, 0.082, 8.615], [1.738, 9.137, 7.691], [0.095, 5.298, 9.837], [7.151, 9.022, 15.597], [4.676, 5.051, 11.089], [2.199, 10.131, 11.2], [2.738, 8.552, 15.552], [0.465, 4.179, 6.026], [3.65, 2.209, 5.749], [7.656, 6.914, 16.938], [8.189, 9.637, 22.719], [2.941, 2.626, 22.736], [8.548, 7.836, 18.712], [2.941, 9.631, 22.724], [5.384, 6.123, 22.785], [3.389, 7.801, 18.764], [6.813, 2.626, 21.245], [10.628, 2.63, 22.782], [8.188, 2.634, 22.712], [1.568, 9.632, 21.253], [10.63, 6.133, 22.776], [0.886, 2.347, 14.96], [9.694, 8.263, 16.484], [7.062, 9.43, 18.871], [5.018, 7.797, 17.386], [5.808, 2.555, 17.558], [8.614, 4.454, 18.68], [2.941, 6.133, 22.735], [5.384, 2.621, 22.78], [1.57, 2.632, 21.262], [2.981, 4.331, 18.669], [1.84, 2.635, 19.198], [10.954, 4.381, 20.967], [5.635, 9.777, 17.248], [2.977, 7.879, 20.773], [1.816, 1.042, 17.134], [1.765, 4.193, 17.093], [4.357, 2.705, 18.922], [8.225, 7.88, 20.768], [8.013, 4.869, 15.413], [10.952, 7.882, 20.961], [1.926, 6.203, 19.043], [2.98, 4.384, 20.78], [9.483, 7.881, 22.35], [4.233, 0.874, 22.358], [8.505, 0.876, 18.546], [4.172, 9.368, 15.534], [8.227, 4.389, 20.764], [3.12, 0.978, 18.689], [5.384, 9.624, 22.783], [9.668, 6.182, 18.752], [10.63, 9.631, 22.776], [9.48, 0.881, 22.347], [8.224, 0.882, 20.761], [4.486, 1.038, 17.008], [7.118, 4.299, 17.217], [10.952, 0.884, 20.963], [5.697, 0.874, 20.961], [4.306, 9.721, 18.799], [9.64, 9.569, 18.776], [5.702, 4.377, 20.97], [4.233, 7.873, 22.358], [7.104, 2.605, 19.138], [5.791, 6.005, 17.547], [9.48, 4.381, 22.35], [11.115, 9.831, 17.307], [6.815, 9.627, 21.25], [4.463, 4.322, 16.918], [6.995, 0.915, 17.207], [4.368, 5.948, 18.934], [2.977, 0.886, 20.773], [5.701, 7.875, 20.967], [9.571, 2.705, 18.55], [8.19, 6.132, 22.729], [8.367, 2.835, 15.058], [1.571, 6.132, 21.258], [6.819, 6.127, 21.255], [4.236, 4.374, 22.363], [10.916, 2.719, 16.783], [7.074, 6.119, 19.162], [1.589, 9.69, 15.16], [6.987, 4.146, 13.56], [2.884, 1.209, 15.031], [4.335, 0.68, 12.592], [6.388, 1.049, 11.396], [9.786, 0.8, 16.904], [5.767, 9.492, 13.833], [9.7, 1.184, 13.624], [5.804, 5.614, 15.305], [2.418, 7.178, 14.819], [1.758, 9.76, 19.085], [1.404, 8.229, 13.075], [2.373, 4.18, 12.208], [6.372, 6.137, 12.571], [5.724, 2.885, 15.333], [11.279, 6.218, 16.929], [9.636, 4.568, 16.574], [7.244, 8.316, 12.321]]}, "run_times": ["melt and quench of 2 cells with the learned potential PET-MAD, 64 runs (160 atoms): 1,913 to 5,039 s each on 4 vCPUs (AMD EPYC, Intel Xeon).", "r²SCAN relaxation, 128 runs (160 atoms): 140 to 830 s each on 16 vCPUs (AMD EPYC, Intel Xeon).", "HSE06 single point, 4 runs (160 atoms): 437 to 638 s each on 16 vCPUs (AMD EPYC)."]}